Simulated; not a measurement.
{"formula": "WO3", "space_group": "P2_1/c", "property": "a dopant's or impurity's charge states, levels and formation energy", "of": {"defect": "Be on W's site"}, "series": ["Guests on W's site in WO3 (P2_1/c)", "Be on W's site in different crystals"], "results": {"r²SCAN": {"method": {"name": "r²SCAN supercell at one k-point, searched from several starting structures in PBEsol, corrected for its size, and set against HSE06's band edges, with the energies of the states that are stable or nearly so from a larger supercell of 160 atoms", "program": "VASP 6.6.1 for the supercells and the alignment of the band edges, and our DFT code for the host's permittivities, gap in HSE06 and competing phases, with our own scripts for the search, the relaxations and the size correction", "known_error": "As it's run here, against 16 measured levels of s and p elements on a site (12 in Si or Ge), this method was 0.09 eV off on average, or 7% of the gap (34% at worst), where guessing mid-gap is 31% off. That passed our mark. It gave no value for 2 more. The tests of the method as it's run here weren't blind: the calculation, and our rules for which values count, were refined after results on those cases had been seen, though nothing was fitted to them. Formation energies were checked only for 8 interstitial 3d metals in Si, and were 0.43 eV (16%) from measured ones on average, and mostly too low.", "formation_energies": "They are VASP's, all raised by 0.21 eV, which is our DFT code's difference from it on single points at a charge of +1, each with its own elements. That is because VASP's PAW files here are lighter. At a charge of −4 the shifted energy still lies about 0.28 eV below our DFT code's."}, "values": {"host_band_gap_in_HSE06_eV": 3.1, "stable_charges": null, "transition_levels": [{"charges": "+2/+1", "above_valence_band_eV": 0.41, "below_conduction_band_eV": 2.7}, {"charges": "+1/0", "above_valence_band_eV": null, "below_conduction_band_eV": null}, {"charges": "0/-4", "above_valence_band_eV": null, "below_conduction_band_eV": null}], "formation_energy_with_fermi_level_at_valence_band_top_eV": {"+2": 3.02, "+1": 3.43, "0": null, "-1": 7.12, "-2": 9.96, "-3": 11.66, "-4": 12.65}, "formation_energy_with_fermi_level_in_mid_gap_eV": null, "growth_for_these_energies": {"favours_the_defect": "most", "chemical_potentials_from_elements_at_0_K_eV": {"Be": -4.85, "W": -5.96}, "in_equilibrium_with": ["O₂ gas at 1000 K and 1 bar", "solid BeO from the Materials Project"]}, "unpaired_electrons": {"+2": 0, "+1": 1, "0": 0, "-4": 0}}, "bader_charges": {"method": "Bader's partition of r²SCAN's density in our DFT code, on VASP's structures and spins, in units of e. They are usually much smaller than formal charges.", "by_the_cell's_charge": {"+2": {"guest": 1.77, "atom_that_it_replaces": 3.18, "nearest_neighbours": [{"element": "O", "count": 4, "mean_charge": -0.92, "in_the_perfect_crystal": -1.05}]}, "+1": {"guest": 1.77, "atom_that_it_replaces": 3.18, "nearest_neighbours": [{"element": "O", "count": 4, "mean_charge": -0.96, "in_the_perfect_crystal": -1.05}]}, "−4": {"guest": 1.8, "atom_that_it_replaces": 3.18, "nearest_neighbours": [{"element": "O", "count": 3, "mean_charge": -1.16, "in_the_perfect_crystal": -1.06}]}}}, "second_code": {"method": "Our DFT code repeated the stable states in r²SCAN as single points on VASP's structures and spins, with its own PAW files and its own energies of the elements. It then searched each for a lower electronic state, with the spin free and the atoms held. The structures, the band edges, any change in a larger supercell and any hydrogen-like estimate are taken from the first calculation, so those aren't checked.", "levels_above_valence_band": {"(+2/+1)": {"VASP_eV": 0.41, "dft_eV": 0.46, "difference_as_percent_of_the_gap": 1.5}}, "search_by_charge": {"+2": "It found no state more than 0.05 eV lower.", "+1": "It found no state more than 0.05 eV lower.", "−4": "It found no state more than 0.05 eV lower."}}}, "HSE06": {"method": {"name": "HSE06 supercell at one k-point, with the atoms relaxed from where r²SCAN left them after a search in PBEsol, and also from where the other hybrid did, and from its own state with a further hole, and corrected for its size, with r²SCAN's changes of energy in a larger supercell of 160 atoms", "program": "Our DFT code, after the semilocal runs in VASP 6.6.1, with our own scripts for the search, the relaxations and the size correction", "known_error": "As it's run here, against 18 measured levels of s and p elements on a site (13 in Si or Ge), this method was 0.08 eV off on average, or 9% of the gap (36% at worst), and mostly too high, where guessing mid-gap is 32% off. That passed our mark. The tests of the method as it's run here weren't blind: the calculation, and our rules for which values count, were refined after results on those cases had been seen, though nothing was fitted to them."}, "values": {"host_band_gap_eV": 3.17, "stable_charges": null, "transition_levels": [{"charges": "+2/+1", "above_valence_band_eV": 0.21, "below_conduction_band_eV": 2.96}, {"charges": "+1/-1", "above_valence_band_eV": null, "below_conduction_band_eV": null}, {"charges": "-1/-4", "above_valence_band_eV": 1.99, "below_conduction_band_eV": 1.18}]}}, "DD-RSH-CAM": {"method": {"name": "DD-RSH-CAM supercell at one k-point, with the atoms relaxed from where r²SCAN left them after a search in PBEsol, and also from where the other hybrid did, and from its own state with a further hole, and corrected for its size, with r²SCAN's changes of energy in a larger supercell of 160 atoms", "program": "Our DFT code, after the semilocal runs in VASP 6.6.1, with our own scripts for the search, the relaxations and the size correction", "known_error": "As it's run here, against 16 measured levels of s and p elements on a site (13 in Si or Ge), this method was 0.10 eV off on average, or 10% of the gap (42% at worst), and mostly too high, where guessing mid-gap is 31% off. That passed our mark. It gave no value for 2 more. The tests of the method as it's run here weren't blind: the calculation, and our rules for which values count, were refined after results on those cases had been seen, though nothing was fitted to them."}, "values": {"host_band_gap_eV": 3.86, "stable_charges": null, "transition_levels": [{"charges": "+2/+1", "above_valence_band_eV": 0.8, "below_conduction_band_eV": 3.06}, {"charges": "+1/-1", "above_valence_band_eV": null, "below_conduction_band_eV": null}, {"charges": "-1/-4", "above_valence_band_eV": 2.63, "below_conduction_band_eV": 1.23}], "capture_of_a_carrier": {"charge_before": 2, "captures": "electron", "zero_phonon_line_eV": 3.06, "relaxation_energy_eV": 1.34, "mean_phonon_energy_meV": 85, "huang_rhys_factor": 15.8, "classical_barrier_to_nonradiative_capture_eV": 0.55, "emission_peak_if_radiative_eV": 1.72, "emission_width_at_300_K_eV": 0.82}}}}, "explaining_quantities": {"about": "These are for the first supercell, and the charges that came out stable, except those whose energy is only an estimate. Each functional relaxes from the last one's structure, and stops once it's predicted to gain under 8 meV more (16 in r²SCAN, after its first step), so distances may be a few hundredths of an Å off its own minimum, or still the last one's. One k-point can split bonds that should be equal, by as much as 6% for a soft centre in a narrow gap, and so a splitting of that size doesn't show a real distortion. A guest's move off its site may be false too. Orbitals are Kohn–Sham ones at the supercell's one k-point, which misses the band edges, and count from that functional's own valence-band top with no correction for the cell's charge, so they aren't transition levels. The nearest atoms needn't all be bonded.", "host_band_edges_on_r²SCAN's_structure_with_the_mean_potentials_aligned": {"r²SCAN": {"valence_band_top_eV": 0.0, "conduction_band_bottom_eV": 2.1}, "HSE06": {"valence_band_top_eV": -0.67, "conduction_band_bottom_eV": 2.43}}, "host_static_permittivity_in_r²SCAN_principal_values": [10.3, 37.6, 60.6], "r²SCAN": {"moments_and_shares": "within VASP's atomic spheres", "nearest_atoms_of_the_replaced_atom_Å": {"O": [1.76, 1.81, 1.82, 1.99, 2.18]}, "by_charge": {"+2": {"is_settled": false, "nearest_atoms_Å": {"O": [1.57, 1.59, 1.76, 2.48, 2.54]}, "guest_off_its_site_Å": 1.05, "largest_move_of_a_host_atom_Å": 1.79, "the_cell's_moment_μB": 0, "highest_filled_orbital": {"eV": 0.12, "percent_on_the_guest": 0}, "lowest_empty_orbital": {"eV": 0.19, "percent_on_the_guest": 0}}, "+1": {"is_settled": false, "nearest_atoms_Å": {"O": [1.57, 1.6, 1.63, 1.67, 2.45, 2.5]}, "guest_off_its_site_Å": 0.95, "largest_move_of_a_host_atom_Å": 1.74, "the_cell's_moment_μB": 1, "moment_on_the_guest_μB": 0.0, "highest_filled_orbital": {"eV": 0.26, "percent_on_the_guest": 0}, "lowest_empty_orbital": {"eV": 2.03, "percent_on_the_guest": 0}}, "-4": {"is_settled": false, "nearest_atoms_Å": {"O": [1.62, 1.74, 1.75, 2.01, 2.58]}, "guest_off_its_site_Å": 0.26, "largest_move_of_a_host_atom_Å": 0.24, "the_cell's_moment_μB": 0, "highest_filled_orbital": {"eV": 0.36, "percent_on_the_guest": 0}, "lowest_empty_orbital": {"eV": 2.12, "percent_on_the_guest": 0}}}}, "HSE06": {"moments_and_shares": "Hirshfeld's and Voronoi's, in our DFT code", "nearest_atoms_of_the_replaced_atom_Å": {"O": [1.74, 1.8, 1.81, 1.98, 2.01, 2.18]}, "by_charge": {"+2": {"is_settled": false, "nearest_atoms_Å": {"O": [1.53, 1.54, 1.57, 1.92, 2.52, 2.63]}, "guest_off_its_site_Å": 1.18, "largest_move_of_a_host_atom_Å": 1.83, "the_cell's_moment_μB": 0, "highest_filled_orbital": {"eV": 0.16, "percent_on_the_guest": 0}, "lowest_empty_orbital": {"eV": 1.36, "percent_on_the_guest": 0}}, "+1": {"is_settled": false, "nearest_atoms_Å": {"O": [1.57, 1.59, 1.6, 1.69, 2.46, 2.5]}, "guest_off_its_site_Å": 0.96, "largest_move_of_a_host_atom_Å": 1.75, "the_cell's_moment_μB": 1, "moment_on_the_guest_μB": 0.01, "highest_filled_orbital": {"eV": 0.08, "percent_on_the_guest": 0}, "lowest_empty_orbital": {"eV": 3.45, "percent_on_the_guest": 1}}, "-1": {"is_settled": false, "nearest_atoms_Å": {"O": [1.57, 1.61, 1.66, 1.69, 2.3, 2.49]}, "guest_off_its_site_Å": 0.78, "the_cell's_moment_μB": 1, "moment_on_the_guest_μB": 0.01, "highest_filled_orbital": {"eV": 0.9, "percent_on_the_guest": 4}, "lowest_empty_orbital": {"eV": 3.49, "percent_on_the_guest": 0}}, "-4": {"is_settled": false, "nearest_atoms_Å": {"O": [1.56, 2.62, 2.69, 2.91]}, "guest_off_its_site_Å": 0.85, "largest_move_of_a_host_atom_Å": 0.29, "the_cell's_moment_μB": 0, "highest_filled_orbital": {"eV": 0.2, "percent_on_the_guest": 0}, "lowest_empty_orbital": {"eV": 3.27, "percent_on_the_guest": 0}}}}, "DD-RSH-CAM": {"moments_and_shares": "Hirshfeld's and Voronoi's, in our DFT code", "nearest_atoms_of_the_replaced_atom_Å": {"O": [1.73, 1.79, 1.8, 1.97, 1.99]}, "by_charge": {"+2": {"is_settled": false, "nearest_atoms_Å": {"O": [1.51, 1.52, 1.54, 1.96, 2.51]}, "guest_off_its_site_Å": 1.21, "largest_move_of_a_host_atom_Å": 1.89, "the_cell's_moment_μB": 0, "highest_filled_orbital": {"eV": 0.1, "percent_on_the_guest": 0}, "lowest_empty_orbital": {"eV": 3.11, "percent_on_the_guest": 0}}, "+1": {"is_settled": false, "nearest_atoms_Å": {"O": [1.56, 1.56, 1.58, 1.71, 2.48]}, "guest_off_its_site_Å": 0.98, "largest_move_of_a_host_atom_Å": 1.83, "the_cell's_moment_μB": 1, "moment_on_the_guest_μB": 0.01, "highest_filled_orbital": {"eV": 0.01, "percent_on_the_guest": 0}, "lowest_empty_orbital": {"eV": 4.41, "percent_on_the_guest": 0}}, "-1": {"is_settled": false, "nearest_atoms_Å": {"O": [1.56, 1.59, 1.66, 1.66, 2.28]}, "guest_off_its_site_Å": 0.79, "largest_move_of_a_host_atom_Å": 1.59, "the_cell's_moment_μB": 1, "moment_on_the_guest_μB": 0.01, "highest_filled_orbital": {"eV": 0.83, "percent_on_the_guest": 4}, "lowest_empty_orbital": {"eV": 4.2, "percent_on_the_guest": 0}}, "-4": {"is_settled": false, "nearest_atoms_Å": {"O": [1.54, 1.54, 2.63, 2.69]}, "guest_off_its_site_Å": 0.88, "largest_move_of_a_host_atom_Å": 0.32, "the_cell's_moment_μB": 0, "highest_filled_orbital": {"eV": 0.18, "percent_on_the_guest": 0}, "lowest_empty_orbital": {"eV": 4.03, "percent_on_the_guest": 0}}}}}, "structure": {"host": {"relaxed_in": "r²SCAN", "relaxed_by": "our DFT code", "cell": {"a": 5.285, "b": 5.195, "c": 7.74, "beta": 91.36}, "sites": [["W", "4e", 0.2458, 0.2352, 0.2141], ["O", "4e", 0.0393, 0.5369, 0.2825], ["O", "4e", 0.2482, 0.1853, 0.494], ["O", "4e", 0.469, 0.5314, 0.7175]], "starting_structure": "a calculated one from the Materials Project"}, "defect_in_r²SCAN": {"supercell_vectors_Å": [[0.0, -10.39, 0.0], [10.571, 0.0, 0.012], [5.093, -5.195, 7.743]], "the_16_nearest_atoms_from_the_guest_by_charge_Å": {"+2, not settled": [["O", 1.36, 0.73, -0.12], ["O", -1.21, 0.97, -0.27], ["O", -0.18, -0.88, 1.31], ["O", 0.33, -1.17, -1.27], ["O", -1.74, -1.56, -0.83], ["O", -0.67, -1.96, -1.45], ["W", -0.08, -0.57, 3.06], ["W", 2.36, 2.18, -0.27], ["O", 0.93, 0.95, 2.98], ["W", -2.69, 1.93, -0.33], ["O", -1.74, 0.57, 3.09], ["O", 1.02, 3.39, -0.75], ["O", 2.42, 1.78, -2.46], ["O", 2.52, 2.59, 1.43], ["O", 3.5, -1.58, -0.76], ["O", -2.89, 2.35, 1.37]], "+1, not settled": [["O", 1.33, 0.83, -0.03], ["O", -1.22, 1.03, -0.19], ["O", -0.18, -0.8, 1.4], ["O", 0.39, -1.1, -1.19], ["O", -1.75, -1.51, -0.83], ["O", -0.62, -1.95, -1.43], ["W", -0.11, -0.45, 3.13], ["W", 2.38, 2.24, -0.2], ["O", 0.9, 1.05, 3.05], ["W", -2.68, 2.01, -0.25], ["O", 1.03, 3.47, -0.71], ["O", -1.76, 0.65, 3.18], ["O", 3.51, -1.49, -0.7], ["O", 2.44, 1.85, -2.38], ["O", 2.44, -2.75, 1.46], ["O", 2.51, 2.68, 1.5]], "-4, not settled": [["O", 0.04, 0.35, -1.58], ["O", -1.39, -1.01, 0.3], ["O", 1.19, -1.26, 0.3], ["O", -1.15, 1.54, 0.61], ["O", 1.43, 1.29, 0.61], ["O", -0.02, -0.17, 2.58], ["W", 0.08, 0.31, -3.42], ["W", -2.51, -2.35, 0.77], ["W", 2.53, -2.36, 0.77], ["O", -1.0, -1.4, -3.24], ["W", -2.51, 2.64, 0.76], ["O", 1.67, -0.94, -3.21], ["W", 2.57, 2.61, 0.76], ["O", -2.62, 2.44, -1.4], ["O", -1.13, -3.61, 0.81], ["O", 2.74, 2.44, -1.39]]}}}, "notes": {"on all the methods": ["Charges from +2 to −4 were calculated, in a supercell of 64 atoms whose images lie 10.4 Å apart. There, at one mean-value k-point, away from Γ, VASP relaxed 152 defect structures with PBEsol, and then, with r²SCAN, the best at each charge that the defect held. A relaxation stops, often at its first step in the second functional, once it is predicted to gain under 4 meV more in the first or 8 meV in the second (16 after its first step), and that gain is counted. One that runs out of steps may have up to 50 meV left. The size correction (after Kumagai and Oba) uses a static permittivity of 10 to 61 by axis. Of the structures in PBEsol, 60 began from random distortions, at charges of +2, +1, 0, −1 and −4, and 28 of these came to no usable end. Where PBEsol left other forms near the best there, the lowest few were relaxed in r²SCAN too. Last, ten in PBEsol began from the best structure of a nearby charge. That stage found no clearly lower state that is counted. Since the first supercell's size can decide between close structures, seven more of them, at charges of +2, +1 and −4, were relaxed in r²SCAN in a larger one too. Of those, one gave no usable energy. No clearly lower state came of that.", "This Be has no valence electron left to give once the defect's charge is −4, so at +2 the further holes are on the host's atoms.", "Only the nearest neighbours are listed, so longer bonds may be left out.", "Every value leaves out spin–orbit coupling, which in r²SCAN narrows the host's gap by 0.05 eV (2%).", "The host was relaxed with its symmetry kept. On a coarser k-mesh that both codes took, VASP's gap with the supercell's PAW files differs from our DFT code's in HSE06 by −0.182 eV (−5.9%), and in DD-RSH-CAM by −0.275 eV (−7.0%). The conduction-band bottom is set by our DFT code's gap, so depths below it from VASP's cells would change by as much against VASP's own.", "DD-RSH-CAM's share of exact exchange comes from the electronic permittivity in r²SCAN, and wasn't made self-consistent. Fitted to the screening in the random-phase approximation on r²SCAN's bands, its inverse range is 1.33 Å⁻¹.", "The search can still miss a lower structure. In 91 settled defects of a random sample, twelve further random starting structures at each charge that they held lowered the least energy at some Fermi level by over 0.1 eV in 11, in r²SCAN's first supercell. The median of those falls was 0.4 eV (17% of the gap), and the largest 1.9 eV. Counting unstable charges too, 27 of 424 states fell by over 0.1 eV. This record's values include no such further random structures.", "To scale any error here, 0.1 eV is 3.2% of this crystal's gap in HSE06. The tests and other runs of ours that the methods' notes cite mostly used earlier builds of the programs."], "on r²SCAN": ["Aligned by the mean electrostatic potential, HSE06's valence-band top lies 0.67 eV below r²SCAN's, and its conduction-band bottom 0.33 eV above r²SCAN's, whose gap is 2.10 eV with the supercell's settings. Unless it is said below, a deep level stays put while those edges move, so its depth changes by that edge's shift.", "With r²SCAN, VASP also relaxed the states that are stable or nearly so in a larger supercell, of 160 atoms whose images lie 13.9 Å apart, and corrected them likewise. That changed their energies by +0.39 eV at +2, +0.17 eV at +1, +0.06 eV at 0, +0.04 eV at −1, +0.25 eV at −2, −0.05 eV at −3 and −0.30 eV at −4. The results include those changes, while the structures and the relaxation that follows a capture are the first cell's. Any other charge takes the change of the nearest one that was repeated. Counting from the valence-band top, the first cell alone gave (+2/+1) at 0.63 eV; (+1/−1) at 1.91 eV; (−1/−4) at 1.96 eV. Not all of that is settled. A still larger cell might move (+2/+1) and the formation energy by up to as much again, either way.", "At a charge of +1, with one unpaired electron and 95% of the atoms' spin on three O, it has 4 O at 1.57 to 1.67 Å, where W had 5 O at 1.75 to 2.00 Å (of which 2 O are now 2.45 to 2.50 Å away), and lies 0.9 Å off the site, and 2 O atoms have moved 1.7 Å off their sites, and two O have formed a bond of 1.34 Å.", "At a charge of 0 it or the atoms near it can rearrange, but the best such structure that was found misses being stable by 0.31 eV where it comes nearest: it has 4 O at 1.58 to 1.78 Å, where W had 5 O at 1.75 to 2.00 Å (of which 2 O are now 2.27 to 2.41 Å away), and lies 0.8 Å off the site, and one O atom has moved 1.9 Å off its site, and two O have formed a bond of 1.45 Å.", "The following capture's numbers are only for information, and aren't settled, since the energy of one of its two charges isn't. At a charge of 0 the defect can capture a hole from the valence-band top, which frees 2.16 eV. Of that relaxation, 0.32 eV is the correction for the cell's size, mostly for the ions' polarisation beyond it. The motion and its forces are only those within the cell. An atom moves by 1.5 Å or more, even to the nearest copy of the final structure. Any error in HSE06's gap passes into these energies. So this capture's relaxation probably includes a step from one well to another, which one pair of parabolas doesn't describe, and no phonon energy, Huang–Rhys factor, barrier or width is given. This capture is at the level (+1/0), 2.16 eV above the valence-band top and 0.95 eV below the conduction-band bottom. That isn't among the levels above, since the state at a charge of 0 misses being stable by 0.31 eV where it comes nearest. In that state, it has 4 O at 1.58 to 1.78 Å, where W had 5 O at 1.75 to 2.00 Å (of which 2 O are now 2.27 to 2.41 Å away), and lies 0.8 Å off the site, and one O atom has moved 1.9 Å off its site, and two O have formed a bond of 1.45 Å.", "At a charge of +2 at least one starting structure didn't settle, or moved atoms too far out for this cell, and is left out. The search stops at a charge of −4, though the defect may have room for more electrons. So a level may be missing, and the formation energy too high where the Fermi level is high.", "The closed shell at a charge of 0 came out unstable beside a stable open one, from whose structure it may not have been started. So a lower form or spin of it may have been missed, and its energy and levels aren't settled. That charge may be the lowest in mid-gap, so the energy there isn't settled.", "These numbers aren't settled, and are only for information. The charges that came out stable are +2, +1 and −4. With the Fermi level at the valence-band top, the formation energy came out at 5.59 eV at a charge of 0. Counted from the valence-band top, the runs put the level (+1/−4) at 1.84 eV. In mid-gap the formation energy came out at 4.98 eV.", "O₂ is taken as no richer than at 1000 K and 1 bar, and all else is at 0 K.", "The level (+2/+1) lies inside r²SCAN's own valence band, and would leave the gap if it moved with that edge to HSE06's. By this method, the last hole at a charge of +2 is bound hardly more deeply, if at all, than one that traps itself in the perfect crystal, which gains 0.39 eV with its self-interaction avoided. So it may belong or pass to the host, and that charge may not be stable. In such a compound of W, HSE06's gap may be too wide as well as too narrow, and the levels' depths err with it. The edges' error also passes into the formation energies of charged states, and of those with a shallow or localised carrier.", "The chemical potentials rest on energies at 0 K in r²SCAN, by our DFT code, of the elements, the host and any competing phases, each relaxed within its symmetry and searched for lower magnetic states in small cells. Those phases were picked from lists of known and predicted crystals by earlier calculations and learned potentials' estimates, so one may have been missed. Unmeasured cells that seem to be only the host with a little of the guest weren't counted.", "Between the charges +2 and +1 this Be's Bader charge changes by only 0.01 e, so the carriers that make that difference probably lie mostly on the host's atoms.", "Between the charges +1 and −4 this Be's Bader charge changes by only 0.03 e, so the carriers that make that difference probably lie mostly on the host's atoms."], "on HSE06": ["Our DFT code then relaxed the perfect cell and nine of the defect's structures in HSE06, on the same lattice. The perfect cell's atoms moved by up to 0.07 Å, which gained 0.30 eV, and the defect's structures were given the same moves beforehand. The valence-band top and the gap of 3.17 eV are HSE06's by our DFT code for the crystal's own cell, whose atoms were relaxed likewise, but on a k-mesh and with its symmetry kept. That widened the gap by 0.06 eV.", "The study in r²SCAN has these doubts. The closed shell at a charge of 0 came out unstable beside a stable open one, from whose structure it may not have been started. So a lower form or spin of it may have been missed, and its energy and levels aren't settled. That charge may be the lowest in mid-gap, so the energy there isn't settled. But for a further hole, the hybrid started only from its structures and what those became in the other hybrid, so a level beside a charge of 0 isn't settled here either.", "At each structure's end our DFT code searched for a lower electronic state, with the net spin free. The atoms were held in that search, so it can miss a state that is lower only once they have moved. For the states that count it found none more than 0.03 eV lower.", "At a charge of +2 the defect was also relaxed from the structure and spin that it first had in DD-RSH-CAM, which gave the state that counts, whose gain on relaxing is from there. At a charge of 0 the defect was also relaxed from this hybrid's state at a charge of −1, with a further hole put on another O nearby, which gave no clearly lower state with that hole trapped.", "With r²SCAN, VASP also relaxed the states that are stable or nearly so in a larger supercell, of 160 atoms whose images lie 13.9 Å apart, and corrected them likewise. That changed their energies by +0.39 eV at +2, +0.17 eV at +1, +0.06 eV at 0, +0.04 eV at −1, +0.25 eV at −2, −0.05 eV at −3 and −0.30 eV at −4. HSE06 wasn't run in that cell, and its energies at those charges are given the same changes. A still larger cell might move a level by up to as much again, either way. Any other charge takes the change of the nearest one that was repeated.", "As the Fermi level rises through the gap, the defect's charge seems to go from +2 to +1, then −1, then −4. (+2/+1) lies 0.21 eV above the valence-band top and 2.96 eV below the conduction-band bottom. (+1/−1) isn't settled, and came out 1.97 eV above the valence-band top and 1.20 eV below the conduction-band bottom. It takes more than one electron at once (negative U), and there the charge 0 lies 0.48 eV higher. (−1/−4) lies 1.99 eV above the valence-band top and 1.18 eV below the conduction-band bottom. It takes more than one electron at once (negative U), and there the charge −2 lies 0.92 eV higher and −3 lies 0.91 eV higher.", "Counting from the valence-band top, the study from r²SCAN's energies, in HSE06's gap of 3.10 eV on r²SCAN's structure, has (+2/+1) at 0.41 eV; (+1/−4) at 1.84 eV. Not all of that study's levels are settled.", "At a charge of −4, it has 3 O at 1.56 Å, where W had 5 O at 1.74 to 1.99 Å (of which 2 O are now 2.62 to 2.69 Å away), and lies 0.9 Å off the site. At a charge of −1, with one unpaired electron and 93% of the atoms' spin on two O, it has 4 O at 1.57 to 1.69 Å, where W had 5 O at 1.74 to 1.99 Å (of which 2 O are now 2.30 to 2.49 Å away), and lies 0.8 Å off the site, and one O atom has moved 1.5 Å off its site, and two O have formed a bond of 1.30 Å. At a charge of +1, with one unpaired electron and 95% of the atoms' spin on three O, it has 4 O at 1.57 to 1.69 Å, where W had 5 O at 1.74 to 1.99 Å (of which 2 O are now 2.46 to 2.50 Å away), and lies 1.0 Å off the site, and 2 O atoms have moved 1.7 to 1.8 Å off their sites, and two O have formed a bond of 1.30 Å. At a charge of +2, it has 4 O at 1.53 to 1.92 Å, where W had 5 O at 1.74 to 1.99 Å (of which 2 O are now 2.52 to 2.63 Å away), and lies 1.2 Å off the site, and 2 O atoms have moved 1.6 to 1.8 Å off their sites, and two O have formed a bond of 1.24 Å.", "At a charge of 0 it can rearrange, but the best such structure that was found misses being stable by 0.48 eV where it comes nearest: it has 4 O at 1.57 to 1.78 Å, where W had 5 O at 1.74 to 1.99 Å (of which 2 O are now 2.26 to 2.42 Å away), and lies 0.8 Å off the site, and one O atom has moved 1.9 Å off its site, and two O have formed a bond of 1.39 Å.", "The defect's own relaxation in HSE06 gained 0.48 eV at +2, 0.16 eV at +1, 0.06 eV at 0, 0.08 eV at −1, 0.09 eV at −2, 0.44 eV at −3 and 0.34 eV at −4.", "The following capture's numbers are only for information, and aren't settled, since one of its two states isn't counted as stable. At a charge of 0 the defect can capture an electron from the conduction-band bottom, which frees 1.67 eV. Its luminescence isn't settled, since with the atoms held the charge of −1 didn't stay on the defect, so these numbers are only for information. Of that relaxation, 0.16 eV is the correction for the cell's size, mostly for the ions' polarisation beyond it. The motion and its forces are only those within the cell. An atom moves by 1.5 Å or more, even to the nearest copy of the final structure. By the forces that set off that motion, the phonons' mean energy is 23 meV, and so the Huang–Rhys factor is 89. The two states' parabolas cross 0.01 eV up, which is the classical barrier to capture without light. Any error in HSE06's gap passes into these energies. This capture is at the level (0/−1), 1.49 eV above the valence-band top and 1.67 eV below the conduction-band bottom. That isn't among the levels above, since the state at a charge of 0 misses being stable by 0.48 eV where it comes nearest. In that state, it has 4 O at 1.57 to 1.78 Å, where W had 5 O at 1.74 to 1.99 Å (of which 2 O are now 2.26 to 2.42 Å away), and lies 0.8 Å off the site, and one O atom has moved 1.9 Å off its site, and two O have formed a bond of 1.39 Å.", "At a charge of +2 at least one starting structure didn't settle, or moved atoms too far out for this cell, and is left out. That near the valence-band top, and at so high a charge, (+2/+1) may not lie in the gap at all, given the error of the correction for the cell's size. The search stops at a charge of −4, though the defect may have room for more electrons. So a level may be missing where the Fermi level is high.", "In the study in r²SCAN, the last hole at a charge of +2 is bound hardly more deeply, if at all, than one that traps itself in the perfect crystal, which gains 0.39 eV with its self-interaction avoided. So it may belong or pass to the host, and that charge may not be stable. In such a compound of W, HSE06's gap may be too wide as well as too narrow, and the levels' depths err with it.", "The search can miss holes that are trapped on separate anions, and the hybrid was given a further start for them only where its notes say so, on one choice of atoms. So a state with several holes may lie lower than any here, by some tenths of an eV or more, which would move or add levels on the valence band's side."], "on DD-RSH-CAM": ["Our DFT code then relaxed the perfect cell and nine of the defect's structures in DD-RSH-CAM, on the same lattice. The perfect cell's atoms moved by up to 0.16 Å, which gained 1.24 eV, and the defect's structures were given the same moves beforehand. The valence-band top and the gap of 3.86 eV are DD-RSH-CAM's by our DFT code for the crystal's own cell, whose atoms were relaxed likewise, but on a k-mesh and with its symmetry kept. That narrowed the gap by 0.04 eV. DD-RSH-CAM's share of exact exchange falls from 100% at short range to 19% at long range, which is the inverse of the crystal's electronic permittivity, and is half way between at 0.4 Å. Where a band edge is made of d levels whose shell isn't full, DD-RSH-CAM's gap can be far too wide: by 1 to 3 eV in the monoxides from MnO to NiO (Liu et al., 2020, J. Phys.: Condens. Matter 32, 015502). In our tests it is 0.7 eV too wide in TiO₂, whose shell is empty, and in LiCoO₂, whose cobalt has no moment, it is 6.5 eV where HSE06 gives 4.2.", "The study in r²SCAN has these doubts. The closed shell at a charge of 0 came out unstable beside a stable open one, from whose structure it may not have been started. So a lower form or spin of it may have been missed, and its energy and levels aren't settled. That charge may be the lowest in mid-gap, so the energy there isn't settled. But for a further hole, the hybrid started only from its structures and what those became in the other hybrid, so a level beside a charge of 0 isn't settled here either.", "At each structure's end our DFT code searched for a lower electronic state, with the net spin free. The atoms were held in that search, so it can miss a state that is lower only once they have moved. At a charge of +2 the state that counts is that search's, with opposed moments and no net spin, and lies 0.37 eV below the state with no net spin from which the search began, which is part of its gain on relaxing.", "At a charge of +2 the defect was also relaxed from the structure and spin that it first had in HSE06, which gave no clearly lower state that it holds tightly. At a charge of 0 the defect was also relaxed from this hybrid's state at a charge of −1, with a further hole put on another O nearby, which gave no clearly lower state with that hole trapped.", "With r²SCAN, VASP also relaxed the states that are stable or nearly so in a larger supercell, of 160 atoms whose images lie 13.9 Å apart, and corrected them likewise. That changed their energies by +0.39 eV at +2, +0.17 eV at +1, +0.06 eV at 0, +0.04 eV at −1, +0.25 eV at −2, −0.05 eV at −3 and −0.30 eV at −4. DD-RSH-CAM wasn't run in that cell, and its energies at those charges are given the same changes. A still larger cell might move a level by up to as much again, either way. Any other charge takes the change of the nearest one that was repeated.", "As the Fermi level rises through the gap, the defect's charge seems to go from +2 to +1, then −1, then −4. (+2/+1) lies 0.80 eV above the valence-band top and 3.06 eV below the conduction-band bottom. (+1/−1) isn't settled, and came out 2.55 eV above the valence-band top and 1.31 eV below the conduction-band bottom. It takes more than one electron at once (negative U), and there the charge 0 lies 0.56 eV higher. (−1/−4) lies 2.63 eV above the valence-band top and 1.23 eV below the conduction-band bottom. It takes more than one electron at once (negative U), and there the charge −2 lies 1.01 eV higher and −3 lies 0.74 eV higher.", "Counting from the valence-band top, the study from r²SCAN's energies, in HSE06's gap of 3.1 eV, has (+2/+1) at 0.41 eV; (+1/−4) at 1.84 eV. That puts (+2/+1) 2.70 eV and (+1/−4) 1.26 eV below HSE06's conduction-band bottom. Not all of that study's levels are settled.", "At a charge of −4, it has 3 O at 1.54 Å, where W had 5 O at 1.72 to 1.98 Å (of which 2 O are now 2.63 to 2.69 Å away), and lies 0.9 Å off the site. At a charge of −1, with one unpaired electron and 95% of the atoms' spin on two O, it has 4 O at 1.56 to 1.66 Å, where W had 5 O at 1.72 to 1.98 Å (of which 2 O are now 2.28 to 2.52 Å away), and lies 0.8 Å off the site, and one O atom has moved 1.6 Å off its site, and two O have formed a bond of 1.27 Å. At a charge of +1, with one unpaired electron and 83% of the atoms' spin on two O, it has 4 O at 1.56 to 1.71 Å, where W had 5 O at 1.72 to 1.98 Å (of which 2 O are now 2.48 to 2.52 Å away), and lies 1.0 Å off the site, and 2 O atoms have moved 1.7 to 1.8 Å off their sites, and two O have formed a bond of 1.26 Å. At a charge of +2, it has 3 O at 1.51 to 1.54 Å, where W had 5 O at 1.72 to 1.98 Å (of which 3 O are now 1.96 to 2.68 Å away), and lies 1.2 Å off the site, and 2 O atoms have moved 1.5 to 1.9 Å off their sites, and two O have formed a bond of 1.24 Å.", "At a charge of +2 the defect can capture an electron from the conduction-band bottom, which frees 3.06 eV. The atoms then move, by 3.2 amu^½ Å in mass-weighted distance, and give 1.34 eV to phonons, so the emission peaks at 1.72 eV. Of that relaxation, 0.40 eV is the correction for the cell's size, mostly for the ions' polarisation beyond it. The motion and its forces are only those within the cell. By the forces that set off that motion, the phonons' mean energy is 85 meV, and so the Huang–Rhys factor is 16. That makes the band 0.79 eV wide at half its height in the cold, and 0.82 eV at 300 K. The two states' parabolas cross 0.55 eV up, which is the classical barrier to capture without light. Any error in DD-RSH-CAM's gap passes into these energies. Stiff modes rule the phonons' mean energy, so the Huang–Rhys factor is a lower bound. This hybrid's light, as it's calculated here, wasn't checked against measurement.", "At a charge of +2 at least one starting structure didn't settle, or moved atoms too far out for this cell, and is left out. The search stops at a charge of −4, though the defect may have room for more electrons. So a level may be missing where the Fermi level is high.", "In the study in r²SCAN, the last hole at a charge of +2 is bound hardly more deeply, if at all, than one that traps itself in the perfect crystal, which gains 0.39 eV with its self-interaction avoided. So it may belong or pass to the host, and that charge may not be stable.", "The search can miss holes that are trapped on separate anions, and the hybrid was given a further start for them only where its notes say so, on one choice of atoms. So a state with several holes may lie lower than any here, by some tenths of an eV or more, which would move or add levels on the valence band's side."]}, "run_times": ["HSE06 single point, with a search for lower states, in our DFT code, 2 runs (64 atoms): 271 to 390 s each on 8 vCPUs (AMD EPYC).", "HSE06 relaxation, with a search for lower states, in our DFT code, 11 runs (64 atoms): 168 to 3,585 s each on 8 vCPUs (AMD EPYC, Intel Xeon).", "HSE06 band edges of the host in our DFT code (16 atoms): 20 s on 16 vCPUs (AMD EPYC).", "HSE06 relaxation of the host's own cell in our DFT code (16 atoms): 77 s on 8 vCPUs (AMD EPYC).", "HSE06 band edges of the host in our DFT code (16 atoms): 58 s on 8 vCPUs (Intel Xeon).", "DD-RSH-CAM single point, with a search for lower states, in our DFT code, 2 runs (64 atoms): 438 to 540 s each on 8 vCPUs (AMD EPYC, Intel Xeon).", "DD-RSH-CAM relaxation, with a search for lower states, in our DFT code, 11 runs (64 atoms): 377 to 6,077 s each on 8 vCPUs (AMD EPYC, Intel Xeon).", "DD-RSH-CAM band edges of the host in our DFT code (16 atoms): 30 s on 16 vCPUs (AMD EPYC).", "DD-RSH-CAM relaxation of the host's own cell in our DFT code (16 atoms): 395 s on 8 vCPUs (Intel Xeon).", "DD-RSH-CAM band edges of the host in our DFT code (16 atoms): 154 s on 8 vCPUs (Intel Xeon).", "HSE06 single point of a reference in our DFT code, 2 runs (1 to 2 atoms): 10 to 19 s each on 8 vCPUs (AMD EPYC).", "r²SCAN single point, with a search for lower states, in our DFT code, 4 runs (64 atoms): 36 to 120 s each on 8 vCPUs (AMD EPYC, Intel Xeon).", "r²SCAN single point of a reference in our DFT code, 2 runs (1 to 2 atoms): 3 to 4 s each on 8 vCPUs (AMD EPYC)."]}